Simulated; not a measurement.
{"property": "core-level binding energies and their shifts (XPS)", "surface": "bare Si(100), with buckled dimers (p(2×2))", "species": "SiH2I2 (diiodosilane), after a reaction on the surface. It is split into H2ISi (bonded to the surface's Si) and I (bonded to the surface's Si). Within the adsorbate 1 I–Si bond opened.", "structure_from": "r²SCAN+rVV10 in our DFT code relaxed it, after a search with a learned potential. That search was for the whole adsorbate and met this product on the way, so other products may lie lower, and the barrier to it wasn't calculated. In that functional it lies at -3.01 eV from the clean slab and the free adsorbate.", "series": ["Core levels of the products of the adsorption of the disubstituted silanes, SiH2X2, on bare Si(100), with buckled dimers (p(2×2)), changing the group X", "Core levels of the products of the adsorption of SiH2I2 on the bare (100) faces of group IV, changing the crystal", "Core levels of the products of the adsorption of SiH2I2 on Si(100), changing how the surface is ended"], "slab": "The slab was cut from the bulk crystal, with 7 atomic layers and an H-capped back. The lowest 2 layers and their H are held. Here its cell has 57 Si, 18 H and 2 I in all, on 1.18 nm², which makes 0.85 of the added species per nm². The p(2×2) buckling stands in for the real face's closely related c(4×2).", "definition": "A binding energy is the energy that takes one electron out of that atom's core shell, with the other electrons relaxed and the nuclei held, as in the main line of an X-ray photoelectron spectrum (XPS). It counts from the clean face's vacuum level, with the substrate's own lines held where they are on the clean face, as spectra are aligned in practice. A measured spectrum counts from the sample's Fermi level, and so lies several eV lower, so it's the distances between the lines here, the substrate's included, that compare with one. A shift is this line less the other, so that a positive one is a higher binding energy. Its initial-state part is the change in the depth of the shell's Kohn–Sham level without a hole, and its final-state part is the rest, which is negative where the hole is better screened. Satellites, multiplets and vibrations are left out.", "method": "Plane-wave PAW DFT in VASP 6.6.1, in r²SCAN, HSE06 and PBEsol, all on that one structure, with a cutoff of 450 eV, real-space projectors, Gaussian smearing of 0.05 eV, a shifted 2×2 mesh, and the Coulomb kernel cut off across the vacuum. The PAW files are Si_GW, H and I. Each energy is the difference of two self-consistent total energies, with and without the hole (ΔSCF). The hole is spherical and has no spin, and the rest of the core is frozen. The runs have no spin. The electron leaves the slab. Our own classical correction turns the thin slab, with a hole in every cell, into a thick solid with one hole. It treats the hole as a charge in a layered dielectric (after Komsa and Pasquarello, Phys. Rev. Lett. 110, 095505, 2013), whose permittivity is the slab's own answer to a field in r²SCAN. With a hole the bands' fillings are held, with few or no empty bands, so VASP's warnings of too few bands and of their order are expected. The energy is minimised until a step gains under 3 meV, or for at most 16 steps (twice, if those still gain over 30), in PBEsol from the ground state's orbitals, and then in each other functional from the last one's. That aims at the state which grows out of the ground state, though where the hole pulls an empty level down, electrons can drift into it. HSE06 took one point of that mesh, plus r²SCAN's change from there to the whole mesh. Charges are Bader's, from critic2, and count the hole's own. They're only a rough guide to a shift, since a hole makes its atom's basin swell, and the border between two atoms of one element moves easily. So a species' gain of Bader electrons overstates what the hole draws from the slab, most of all where its atom is bonded to the surface. A bond here is a distance within about 0.4 Å of the sum of two covalent radii. For H that is 0.3 Å, so a line's fragment may be named without an H that bridges to the surface.", "scale": "The calculation gives only differences, so each functional is made to match one measured line of each element, which no shift depends on: Si 2p3/2 at 107.1 eV in SiH4 gas (our estimate from the 107.3 eV that Ozaki et al., 2016 give for Si 2p, which we take for the doublet's centre); I 3d5/2 at 627.56 eV in HI gas (as given by Beach, 1985).", "known_errors": "Our lab check was on bare and ended faces of Si, Ge, diamond and SiC, small organic molecules on Si and Ge, and bare III–V faces. r²SCAN missed 31 measured shifts between two lines of one element in one sample by 0.12 eV on average, or 25% of their mean size (HSE06 by 0.12 eV and PBEsol by 0.14 eV), and by 0.6 at most, and had the right sign in 24 of the 25 of 0.2 eV or more. It missed 6 distances between lines of unlike elements by 0.17 eV on average, or 0.06% (HSE06 by 0.16 eV and PBEsol by 0.24 eV), and by 0.3 at most. In a change of those from one species or surface to another it missed by 0.23 eV, or 25% of the changes' mean size. That met our own marks. It had no case like this one, with such a species on this sort of substrate, so these values' errors may be larger. On the molecules by which we chose the PAW files, r²SCAN's shifts differed on average from those of all-electron PySCF, whose whole core relaxes, by 0.18 eV for Si (7%; 6 molecules; 0.11 eV in the final-state part alone) and 0.05 eV for I (1%; 3 molecules; 0.32 eV in the final-state part alone). In tests on a few insulators and semiconductors, a line moved by 0.03 eV on average and 0.16 at most with the holes twice as far apart, at the same coverage (21 holes, in PBEsol); by 0.03 eV on average and 0.10 at most with a thicker slab (9 holes, in PBEsol); by 0.01 eV on average and 0.08 at most with a finer k-mesh (15 holes, in PBEsol); by 0.03 eV on average and 0.13 at most with a cutoff of 600 eV and exact projectors (9 holes, in r²SCAN). No shift of a surface species from a free molecule was checked against measurements, and such a one also has the error of the face's vacuum level. The lines are for this coverage, and include the field of the species in the other cells. In three PBEsol tests outside metals, a quarter of the coverage moved a line by 0.14 to 0.37 eV, or 14 to 27% of the species' change to the vacuum level. A line also depends on its structure: bonds 0.02 Å shorter moved one molecule's Hf 4f by 0.22 eV.", "substrate": {"about": "Its own lines are of a hole on one atom near the clean slab's middle, which is only 4 Å under its outermost atoms, moved by their initial-state shifts to the mean of that element's atoms there.", "binding_energy_eV": {"Si 2p3/2": {"r²SCAN": 104.24, "HSE06": 104.29, "PBEsol": 104.34}}, "standard_deviation_of_those_atoms'_levels_in_r²SCAN_eV": {"Si": 0.17}, "electronic_permittivity_in_the_slab's_middle_in_r²SCAN": 12.5, "change_of_the_vacuum_level_from_the_clean_face's_in_r²SCAN_eV": -0.41}, "lines": [{"line": "Si 2p3/2", "atom": "Si1", "which_is": "Si in H2ISi, bonded to 2 H and I, and to Si of the surface", "atoms_like_it_with_itself": 1, "bond_lengths_ang": {"H": [1.48, 1.48], "I": [2.56], "surface Si": [2.34]}, "height_over_the_clean_face's_outermost_heavy_atom_ang": 1.7, "doubt": "Its energy was slow to settle, probably as electrons drifted into a level that the hole pulls down. So every functional's value may include some or all of that transfer, and a measured line may be split, or lie higher. ", "binding_energy_eV": {"r²SCAN": 106.06, "HSE06": 106.15, "PBEsol": 105.94}, "shifts": [{"from": "the substrate's own line", "eV": {"r²SCAN": 1.82, "HSE06": 1.85, "PBEsol": 1.6}, "initial-state_part_in_r²SCAN_eV": 1.2, "final-state_part_in_r²SCAN_eV": 0.62}, {"from": "free SiH2I2's Si bonded to 2 H and 2 I", "eV": {"r²SCAN": -1.96, "HSE06": -1.93, "PBEsol": -2.03}, "initial-state_part_in_r²SCAN_eV": 0.07, "final-state_part_in_r²SCAN_eV": -2.03}], "in_r²SCAN": {"bader_charge_without_and_with_the_hole_e": [1.52, 0.51], "species'_gain_of_bader_electrons_with_the_hole": 0.71, "correction_for_the_hole's_images_already_included_eV": 2.6}}, {"line": "I 3d5/2", "atom": "I2", "which_is": "I in H2ISi, bonded to Si, and to Si of the surface", "atoms_like_it_with_itself": 1, "bond_lengths_ang": {"Si": [2.56], "surface Si": [2.78]}, "height_over_the_clean_face's_outermost_heavy_atom_ang": 1.9, "binding_energy_eV": {"r²SCAN": 625.83, "HSE06": 625.81, "PBEsol": 625.7}, "shifts": [{"from": "free SiH2I2's I bonded to Si", "eV": {"r²SCAN": -0.81, "HSE06": -0.84, "PBEsol": -0.95}, "initial-state_part_in_r²SCAN_eV": 1.43, "final-state_part_in_r²SCAN_eV": -2.24}], "in_r²SCAN": {"bader_charge_without_and_with_the_hole_e": [-0.43, 0.08], "species'_gain_of_bader_electrons_with_the_hole": 0.45, "correction_for_the_hole's_images_already_included_eV": 2.6}}, {"line": "I 3d5/2", "atom": "I3", "which_is": "I, bonded to Si of the surface", "atoms_like_it_with_itself": 1, "bond_lengths_ang": {"surface Si": [2.49]}, "height_over_the_clean_face's_outermost_heavy_atom_ang": 2.0, "binding_energy_eV": {"r²SCAN": 624.7, "HSE06": 624.67, "PBEsol": 624.65}, "shifts": [{"from": "free SiH2I2's I bonded to Si", "eV": {"r²SCAN": -1.94, "HSE06": -1.98, "PBEsol": -2.0}, "initial-state_part_in_r²SCAN_eV": 0.07, "final-state_part_in_r²SCAN_eV": -2.01}], "in_r²SCAN": {"bader_charge_without_and_with_the_hole_e": [-0.54, 0.07], "species'_gain_of_bader_electrons_with_the_hole": 0.31, "correction_for_the_hole's_images_already_included_eV": 2.65}}, {"line": "Si 2p3/2", "atom": "Si4", "which_is": "surface Si bonded to 3 Si, and to I of the species", "atoms_like_it_with_itself": 2, "bond_lengths_ang": {"Si": [2.36, 2.36, 2.41], "species I": [2.49]}, "height_over_the_clean_face's_outermost_heavy_atom_ang": -0.4, "binding_energy_eV": {"r²SCAN": 104.94, "HSE06": 105.02, "PBEsol": 104.98}, "shifts": [{"from": "the substrate's own line", "eV": {"r²SCAN": 0.7, "HSE06": 0.73, "PBEsol": 0.64}, "initial-state_part_in_r²SCAN_eV": 0.61, "final-state_part_in_r²SCAN_eV": 0.09}], "in_r²SCAN": {"bader_charge_without_and_with_the_hole_e": [0.35, -0.92], "range_of_the_like_atoms'_initial-state_shifts_from_this_one_eV": [0.0, 0.11], "correction_for_the_hole's_images_already_included_eV": 2.45}}, {"line": "Si 2p3/2", "atom": "Si5", "which_is": "surface Si bonded to 3 Si, and to Si of the species", "atoms_like_it_with_itself": 1, "bond_lengths_ang": {"Si": [2.35, 2.37, 2.41], "species Si": [2.34]}, "height_over_the_clean_face's_outermost_heavy_atom_ang": -0.4, "binding_energy_eV": {"r²SCAN": 104.64, "HSE06": 104.72, "PBEsol": 104.7}, "shifts": [{"from": "the substrate's own line", "eV": {"r²SCAN": 0.39, "HSE06": 0.42, "PBEsol": 0.36}, "initial-state_part_in_r²SCAN_eV": 0.31, "final-state_part_in_r²SCAN_eV": 0.08}], "in_r²SCAN": {"bader_charge_without_and_with_the_hole_e": [0.1, -1.44], "correction_for_the_hole's_images_already_included_eV": 2.45}}], "agreement_of_the_functionals": {"shifts_whose_sign_they_agree_on": 6, "shifts_whose_sign_they_disagree_on": 0, "their_mean_span": "0.12 eV, or 9% of the shifts' mean size"}, "clean_face's_top_atoms'_binding_energies_in_r²SCAN_eV": ["Si bonded to 3 Si, 0.0 Å deep: 103.74", "Si bonded to 4 Si, 1.5 Å deep: 104.27", "Si bonded to 3 Si, 0.7 Å deep: 104.46"], "structure": {"about": "In Å, with z along the outward normal. The atoms with lines are numbered, and the rest of the species and the slab's nearest atoms follow.", "cell_ang": [[10.872, 0.0, 0.0], [0.0, 10.872, 0.0], [0.0, 0.0, 23.0]], "atoms": ["Si1 0.00 0.00 0.00", "I2 -1.83 -1.78 0.22", "I3 3.39 -2.61 0.32", "Si4 2.83 -2.03 -2.03", "Si5 1.09 -0.36 -2.03", "H 0.74 -0.16 1.28", "H -0.81 1.25 0.03", "Si -0.66 -1.22 -3.33", "Si 4.63 -0.98 -3.14", "Si 1.80 -3.83 -3.16", "Si 1.99 1.52 -3.17", "Si -1.42 -3.12 -2.18", "Si 3.31 0.21 -4.66", "Si 0.65 -2.53 -4.74"]}, "run_times": ["the ground state of a slab in VASP, in PBEsol and then r²SCAN, with its answer to a field (77 atoms): 360 s on 16 vCPUs (Intel Xeon).", "the ground state of a slab in VASP, in PBEsol and then r²SCAN and then HSE06 (77 atoms): 373 s on 16 vCPUs (AMD EPYC).", "a core hole of a slab in VASP, in PBEsol and then r²SCAN, 5 runs (77 atoms): 162 to 245 s each on 16 vCPUs (Intel Xeon).", "a core hole of a slab in VASP, in PBEsol and then r²SCAN and then HSE06, 5 runs (77 atoms): 231 to 432 s each on 16 vCPUs (AMD EPYC, Intel Xeon)."]}